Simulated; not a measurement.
{"formula": "Ag3InCl8", "space_group": "C2/m", "property": "magnetic ground state among collinear orders", "method": {"name": "r²SCAN+rVV10", "program": "dft", "known_error": "On oxides and halides that come out as metals without a U in our tests, it told rightly whether a magnet has a net moment or is an antiferromagnet in 25 of 44, and gave moments to 32 of 38 that have no magnetic order. Its competing phases and elements may have used any of our builds. Put on one zero, their energies agreed within 0.13 meV per atom in nine of ten, but about one magnetic run in fifty ended in another state."}, "notes": ["The moments are spins alone, and a site's is that within a sphere whose radius is about 0.4 of its atom's shortest bond.", "A label such as Ag1 counts that element's sites, in the structure's order.", "Without a U, r²SCAN+rVV10 can turn an insulating oxide or halide with moments into a metal.", "r²SCAN+rVV10 can give a metal moments that are too large, or that the real one lacks, and can choose the wrong order."], "caution": "Some of these results are doubtful; see the notes after them.", "structure": {"cell": {"a": 12.713, "b": 7.337, "c": 6.979, "beta": 117.52}, "sites": [["Ag", "2a", 0, 0, 0], ["Ag", "4f", 0.25, 0.25, 0.5], ["In", "2b", 0, 0.5, 0], ["Cl", "4i", 0.2545, 0, 0.268], ["Cl", "4i", 0.2704, 0, 0.7826], ["Cl", "8j", 0.0096, 0.2534, 0.7593]], "relaxed_in": "r²SCAN+rVV10", "starting_structure": "a calculated one from the Alexandria database"}, "values": {"magnetic_order": "ferrimagnetic", "kind_of_order_is_decided_in_this_method": false, "net_moment_μB_per_formula_unit": 0.74, "magnetisation_T": 0.03, "site_moments_μB": {"Ag1": -0.26, "Ag2": 0.28, "Cl1": 0.19, "Cl2": 0.15, "Cl3": -0.08}, "spin_polarisation_at_fermi_level_percent": -27, "list_of_orders": [{"order": "parallel spins", "energy_meV_per_magnetic_atom": 0}, {"order": "the ground state's order (spins opposed in none of the Ag2–Ag2 pairs at 3.67 Å, all of the Ag1–Ag2 pairs at 3.92 Å, all at 6.00 Å and none of the Ag2–Ag2 pairs at 6.36 Å)", "energy_meV_per_magnetic_atom": 0.2}, {"order": "spins opposed in none of the Ag2–Ag2 pairs at 3.67 Å, half of the Ag1–Ag2 pairs at 3.92 Å, half at 6.00 Å and all of the Ag2–Ag2 pairs at 6.36 Å", "energy_meV_per_magnetic_atom": 2.6}, {"order": "spins opposed in all of the Ag2–Ag2 pairs at 3.67 Å, half of the Ag1–Ag2 pairs at 3.92 Å, half at 6.00 Å and all of the Ag2–Ag2 pairs at 6.36 Å", "energy_meV_per_magnetic_atom": 9.5}]}, "ground_state": {"method": "r²SCAN+rVV10", "program": "dft", "energy_above_hull_meV_per_atom": 27}, "notes_on_the_results": {"notes": ["By their coarse meshes of k-points, the list's energies can be several meV off.", "The polarisation is averaged over about 0.1 eV, and is negative since it favours the minority spin.", "The magnetic order is undecided, since the lowest states are too close to rank with confidence. One of them has a net moment of 2.0 μB per formula unit, and the values are for another. Spins are parallel out to 3.67 Å, and opposed in all of the Ag1–Ag2 pairs at 3.92 Å.", "This is the lowest state found from 16 collinear starts. The list's distances and energies, per Ag, are from rougher runs with fewer k-points, on the structure relaxed from parallel spins. With the two compared states relaxed and with the full k-points, this state lies 0.1 meV per Ag below parallel spins. The list leaves out further states, from +4.4 up."]}}